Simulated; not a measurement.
{"material": "amorphous Hf₀.₇Sc₀.₃O₁.₈₅ on GaN", "family": "amorphous insulators on GaN and silicon carbide", "design": {"channel": "GaN", "host": "Hf", "guest": "Sc", "share": 0.3, "nitrogen": 0}, "what": "one periodic stack of amorphous Hf₀.₇Sc₀.₃O₁.₈₅ and GaN(0001), with two interfaces", "formula": "Ga120Hf28Sc12H18N120O83", "method": "Quenched from the melt with the learned potential PET-MAD, and partly relaxed in r²SCAN with the channel's inner planes held. The barriers use this stack's line-up, HSE06 edges for the channel, and dielectric-dependent PBE0 edges for the vibrating glass. The channel is two mirrored halves, whose backs are capped with hydrogen and face each other across a gap.", "check_against_measurements": {"summary": "Barriers for holes were compared with 18 photoemission values from three groups, mostly of simple oxides on GaN. A change of insulator within one group's values was 0.63 eV off, against 1.03 eV for predicting no change, but among the metal oxides alone it was hardly better than predicting no change. Barriers for electrons failed the same check (1.6 eV off, no better than no change), and oxynitrides, the interface's own dipole and the other properties are unchecked.", "properties": {"barrier for holes": {"bar": "missed, with an error in a change of 0.63 eV, where 0.5 was allowed and predicting no change gives 1.03", "least_change_taken_as_resolved": "0.65 eV"}}, "failed": {"barrier for electrons": "an error in a change of 1.63 eV, against a bar of 0.50 and 1.60 for predicting no change"}}, "known_limit": "Against 12 measured cases on GaN and SiC, ten of this method's conduction edges were within about 0.8 eV, as often high as low. MgO's was about 3 eV too low, and that of an oxide of Al and Ti 1.5 eV too high. So a change in the barrier for electrons between insulators was no better than predicting none.", "caveats": ["By our own rule, a cell is partly crystallised if its cations' strongest Bragg peak is over half a perfect crystal's. Glassy ones have 0.15 to 0.4 of it, and some lie between.", "The hybrid's gaps of these glasses can miss those of real films by about 2 eV either way. Silica's is 9.9 eV against a measured 8.9 (Afanas'ev and Stesmans, 2000), and MgO's barriers on GaN are 2.3 eV for holes and 0.1 for electrons, against a measured 1.2 and 2.8 (Supardan and colleagues, 2019)."], "against_photoemission": "This very pair wasn't compared. In the check's HfO₂ on GaN, the barrier for holes is 0.31 eV above the median of 2 series of measurements (whose values span 1.3 eV). This design may miss by another amount.", "quench_ps": 13.8, "partly_crystallised": false, "strongest_bragg_peak_of_the_cations": 0.24, "barriers_ev": {"electrons": 2.02, "holes": 1.031}, "r2scan_gap_at_one_k_point_ev": 2.098, "largest_force_left_ev_angstrom": 0.324, "structure_from_learned_potential": {"lattice_angstrom": [[9.567, 5.524, 0.0], [-9.567, 5.524, 0.0], [0.0, 0.0, 45.938]], "sites_fractional": [["Ga", 0.9955, 0.5007, 0.6128], ["Ga", 0.1661, 0.8335, 0.6098], ["Ga", 0.9966, 0.9987, 0.6071], ["Ga", 0.1579, 0.3312, 0.6121], ["Ga", 0.3272, 0.6624, 0.6105], ["Ga", 0.3297, 0.1632, 0.6083], ["Ga", 0.4904, 0.4956, 0.6091], ["Ga", 0.6584, 0.8244, 0.6112], ["Ga", 0.4979, 0.9995, 0.611], ["Ga", 0.6645, 0.3371, 0.6098], ["Ga", 0.8323, 0.6643, 0.614], ["Ga", 0.8276, 0.1698, 0.6095], ["N", 0.1618, 0.6649, 0.5971], ["N", 0.3305, 0.9971, 0.5956], ["N", 0.1642, 0.1688, 0.5966], ["N", 0.325, 0.4963, 0.5962], ["N", 0.4953, 0.8296, 0.5974], ["N", 0.4952, 0.3322, 0.5956], ["N", 0.6642, 0.6609, 0.598], ["N", 0.8242, 0.9976, 0.597], ["N", 0.6614, 0.1683, 0.5966], ["N", 0.8335, 0.5024, 0.5971], ["N", 0.9967, 0.8292, 0.5967], ["N", 0.9955, 0.3356, 0.597], ["Ga", 0.1656, 0.6659, 0.5545], ["Ga", 0.333, 0.9992, 0.5537], ["Ga", 0.1669, 0.1681, 0.554], ["Ga", 0.3319, 0.4993, 0.5541], ["Ga", 0.4994, 0.8327, 0.5546], ["Ga", 0.4999, 0.3334, 0.5536], ["Ga", 0.6674, 0.666, 0.5548], ["Ga", 0.8313, 0.9996, 0.5542], ["Ga", 0.6658, 0.167, 0.5542], ["Ga", 0.8343, 0.5011, 0.5548], ["Ga", 0.9993, 0.8314, 0.5542], ["Ga", 0.0, 0.3345, 0.5545], ["N", 0.0, 0.5, 0.5403], ["N", 0.1667, 0.8333, 0.5403], ["N", 0.0, 0.0, 0.5403], ["N", 0.1667, 0.3333, 0.5403], ["N", 0.3333, 0.6667, 0.5403], ["N", 0.3333, 0.1667, 0.5403], ["N", 0.5, 0.5, 0.5403], ["N", 0.6667, 0.8333, 0.5403], ["N", 0.5, 0.0, 0.5403], ["N", 0.6667, 0.3333, 0.5403], ["N", 0.8333, 0.6667, 0.5403], ["N", 0.8333, 0.1667, 0.5403], ["Ga", 0.0, 0.5, 0.4977], ["Ga", 0.1667, 0.8333, 0.4977], ["Ga", 0.0, 0.0, 0.4977], ["Ga", 0.1667, 0.3333, 0.4977], ["Ga", 0.3333, 0.6667, 0.4977], ["Ga", 0.3333, 0.1667, 0.4977], ["Ga", 0.5, 0.5, 0.4977], ["Ga", 0.6667, 0.8333, 0.4977], ["Ga", 0.5, 0.0, 0.4977], ["Ga", 0.6667, 0.3333, 0.4977], ["Ga", 0.8333, 0.6667, 0.4977], ["Ga", 0.8333, 0.1667, 0.4977], ["N", 0.1667, 0.6667, 0.4838], ["N", 0.3333, 1.0, 0.4838], ["N", 0.1667, 0.1667, 0.4838], ["N", 0.3333, 0.5, 0.4838], ["N", 0.5, 0.8333, 0.4838], ["N", 0.5, 0.3333, 0.4838], ["N", 0.6667, 0.6667, 0.4838], ["N", 0.8333, 1.0, 0.4838], ["N", 0.6667, 0.1667, 0.4838], ["N", 0.8333, 0.5, 0.4838], ["N", 0.0, 0.8333, 0.4838], ["N", 1.0, 0.3333, 0.4838], ["Ga", 0.1667, 0.6667, 0.4412], ["Ga", 0.3333, 1.0, 0.4412], ["Ga", 0.1667, 0.1667, 0.4412], ["Ga", 0.3333, 0.5, 0.4412], ["Ga", 0.5, 0.8333, 0.4412], ["Ga", 0.5, 0.3333, 0.4412], ["Ga", 0.6667, 0.6667, 0.4412], ["Ga", 0.8333, 1.0, 0.4412], ["Ga", 0.6667, 0.1667, 0.4412], ["Ga", 0.8333, 0.5, 0.4412], ["Ga", 0.0, 0.8333, 0.4412], ["Ga", 1.0, 0.3333, 0.4412], ["N", 0.0, 0.5, 0.4272], ["N", 0.1667, 0.8333, 0.4272], ["N", 0.0, 0.0, 0.4272], ["N", 0.1667, 0.3333, 0.4272], ["N", 0.3333, 0.6667, 0.4272], ["N", 0.3333, 0.1667, 0.4272], ["N", 0.5, 0.5, 0.4272], ["N", 0.6667, 0.8333, 0.4272], ["N", 0.5, 0.0, 0.4272], ["N", 0.6667, 0.3333, 0.4272], ["N", 0.8333, 0.6667, 0.4272], ["N", 0.8333, 0.1667, 0.4272], ["Ga", 0.0, 0.5, 0.3846], ["Ga", 0.1667, 0.8333, 0.3846], ["Ga", 0.0, 0.0, 0.3846], ["Ga", 0.1667, 0.3333, 0.3846], ["Ga", 0.3333, 0.6667, 0.3846], ["Ga", 0.3333, 0.1667, 0.3846], ["Ga", 0.5, 0.5, 0.3846], ["Ga", 0.6667, 0.8333, 0.3846], ["Ga", 0.5, 0.0, 0.3846], ["Ga", 0.6667, 0.3333, 0.3846], ["Ga", 0.8333, 0.6667, 0.3846], ["Ga", 0.8333, 0.1667, 0.3846], ["N", 0.1667, 0.6667, 0.3707], ["N", 0.3333, 1.0, 0.3707], ["N", 0.1667, 0.1667, 0.3707], ["N", 0.3333, 0.5, 0.3707], ["N", 0.5, 0.8333, 0.3707], ["N", 0.5, 0.3333, 0.3707], ["N", 0.6667, 0.6667, 0.3707], ["N", 0.8333, 1.0, 0.3707], ["N", 0.6667, 0.1667, 0.3707], ["N", 0.8333, 0.5, 0.3707], ["N", 0.0, 0.8333, 0.3707], ["N", 1.0, 0.3333, 0.3707], ["H", 0.3333, 1.0, 0.3485], ["H", 0.1667, 0.1667, 0.3485], ["H", 0.3333, 0.5, 0.3485], ["H", 0.5, 0.8333, 0.3485], ["H", 0.6667, 0.6667, 0.3485], ["H", 0.6667, 0.1667, 0.3485], ["H", 0.8333, 0.5, 0.3485], ["H", 0.0, 0.8333, 0.3485], ["H", 1.0, 0.3333, 0.3485], ["Ga", 0.9978, 0.4973, 0.0002], ["Ga", 0.1643, 0.8334, 0.9974], ["Ga", 0.9995, 0.0004, 0.998], ["Ga", 0.1691, 0.3314, 0.0009], ["Ga", 0.3368, 0.6685, 0.0022], ["Ga", 0.334, 0.1636, 0.0012], ["Ga", 0.5004, 0.4996, 0.0013], ["Ga", 0.6684, 0.8352, 0.0023], ["Ga", 0.5001, 0.0009, 0.999], ["Ga", 0.6661, 0.3303, 0.0007], ["Ga", 0.8312, 0.6672, 0.0013], ["Ga", 0.8338, 0.1684, 0.9973], ["N", 0.1655, 0.6669, 0.0128], ["N", 0.3306, 0.9951, 0.0138], ["N", 0.1655, 0.1633, 0.0136], ["N", 0.3335, 0.4985, 0.015], ["N", 0.5017, 0.8367, 0.0145], ["N", 0.5003, 0.3323, 0.0143], ["N", 0.6659, 0.6675, 0.0153], ["N", 0.8364, 0.0041, 0.0131], ["N", 0.6688, 0.1659, 0.0137], ["N", 0.8327, 0.4995, 0.0139], ["N", 0.9991, 0.8353, 0.0132], ["N", 0.0006, 0.331, 0.0135], ["Ga", 0.1661, 0.6672, 0.056], ["Ga", 0.3328, 0.9986, 0.0561], ["Ga", 0.1661, 0.1657, 0.0564], ["Ga", 0.3333, 0.4995, 0.0571], ["Ga", 0.5004, 0.8346, 0.0569], ["Ga", 0.5002, 0.3331, 0.0567], ["Ga", 0.6667, 0.6668, 0.0572], ["Ga", 0.8349, 0.0017, 0.056], ["Ga", 0.6673, 0.1662, 0.0561], ["Ga", 0.8333, 0.4998, 0.0566], ["Ga", 0.0007, 0.8344, 0.056], ["Ga", 0.9996, 0.3324, 0.0562], ["N", 0.0, 0.5, 0.0705], ["N", 0.1667, 0.8333, 0.0705], ["N", 0.0, 0.0, 0.0705], ["N", 0.1667, 0.3333, 0.0705], ["N", 0.3333, 0.6667, 0.0705], ["N", 0.3333, 0.1667, 0.0705], ["N", 0.5, 0.5, 0.0705], ["N", 0.6667, 0.8333, 0.0705], ["N", 0.5, 0.0, 0.0705], ["N", 0.6667, 0.3333, 0.0705], ["N", 0.8333, 0.6667, 0.0705], ["N", 0.8333, 0.1667, 0.0705], ["Ga", 0.0, 0.5, 0.1131], ["Ga", 0.1667, 0.8333, 0.1131], ["Ga", 0.0, 0.0, 0.1131], ["Ga", 0.1667, 0.3333, 0.1131], ["Ga", 0.3333, 0.6667, 0.1131], ["Ga", 0.3333, 0.1667, 0.1131], ["Ga", 0.5, 0.5, 0.1131], ["Ga", 0.6667, 0.8333, 0.1131], ["Ga", 0.5, 0.0, 0.1131], ["Ga", 0.6667, 0.3333, 0.1131], ["Ga", 0.8333, 0.6667, 0.1131], ["Ga", 0.8333, 0.1667, 0.1131], ["N", 0.1667, 0.6667, 0.127], ["N", 0.3333, 1.0, 0.127], ["N", 0.1667, 0.1667, 0.127], ["N", 0.3333, 0.5, 0.127], ["N", 0.5, 0.8333, 0.127], ["N", 0.5, 0.3333, 0.127], ["N", 0.6667, 0.6667, 0.127], ["N", 0.8333, 1.0, 0.127], ["N", 0.6667, 0.1667, 0.127], ["N", 0.8333, 0.5, 0.127], ["N", 0.0, 0.8333, 0.127], ["N", 1.0, 0.3333, 0.127], ["Ga", 0.1667, 0.6667, 0.1696], ["Ga", 0.3333, 1.0, 0.1696], ["Ga", 0.1667, 0.1667, 0.1696], ["Ga", 0.3333, 0.5, 0.1696], ["Ga", 0.5, 0.8333, 0.1696], ["Ga", 0.5, 0.3333, 0.1696], ["Ga", 0.6667, 0.6667, 0.1696], ["Ga", 0.8333, 1.0, 0.1696], ["Ga", 0.6667, 0.1667, 0.1696], ["Ga", 0.8333, 0.5, 0.1696], ["Ga", 0.0, 0.8333, 0.1696], ["Ga", 1.0, 0.3333, 0.1696], ["N", 0.0, 0.5, 0.1835], ["N", 0.1667, 0.8333, 0.1835], ["N", 0.0, 0.0, 0.1835], ["N", 0.1667, 0.3333, 0.1835], ["N", 0.3333, 0.6667, 0.1835], ["N", 0.3333, 0.1667, 0.1835], ["N", 0.5, 0.5, 0.1835], ["N", 0.6667, 0.8333, 0.1835], ["N", 0.5, 0.0, 0.1835], ["N", 0.6667, 0.3333, 0.1835], ["N", 0.8333, 0.6667, 0.1835], ["N", 0.8333, 0.1667, 0.1835], ["Ga", 0.0, 0.5, 0.2261], ["Ga", 0.1667, 0.8333, 0.2261], ["Ga", 0.0, 0.0, 0.2261], ["Ga", 0.1667, 0.3333, 0.2261], ["Ga", 0.3333, 0.6667, 0.2261], ["Ga", 0.3333, 0.1667, 0.2261], ["Ga", 0.5, 0.5, 0.2261], ["Ga", 0.6667, 0.8333, 0.2261], ["Ga", 0.5, 0.0, 0.2261], ["Ga", 0.6667, 0.3333, 0.2261], ["Ga", 0.8333, 0.6667, 0.2261], ["Ga", 0.8333, 0.1667, 0.2261], ["N", 0.1667, 0.6667, 0.2401], ["N", 0.3333, 1.0, 0.2401], ["N", 0.1667, 0.1667, 0.2401], ["N", 0.3333, 0.5, 0.2401], ["N", 0.5, 0.8333, 0.2401], ["N", 0.5, 0.3333, 0.2401], ["N", 0.6667, 0.6667, 0.2401], ["N", 0.8333, 1.0, 0.2401], ["N", 0.6667, 0.1667, 0.2401], ["N", 0.8333, 0.5, 0.2401], ["N", 0.0, 0.8333, 0.2401], ["N", 1.0, 0.3333, 0.2401], ["H", 0.3333, 1.0, 0.2623], ["H", 0.1667, 0.1667, 0.2623], ["H", 0.3333, 0.5, 0.2623], ["H", 0.5, 0.8333, 0.2623], ["H", 0.6667, 0.6667, 0.2623], ["H", 0.6667, 0.1667, 0.2623], ["H", 0.8333, 0.5, 0.2623], ["H", 0.0, 0.8333, 0.2623], ["H", 1.0, 0.3333, 0.2623], ["Hf", 0.4779, 0.1506, 0.9342], ["Hf", 0.4746, 0.3167, 0.8051], ["O", 0.0372, 0.7101, 0.7024], ["O", 0.6284, 0.5136, 0.6948], ["O", 0.8727, 0.3816, 0.878], ["O", 0.076, 0.1679, 0.7445], ["O", 0.2735, 0.2637, 0.8199], ["O", 0.1897, 0.0273, 0.6948], ["O", 0.9967, 0.013, 0.9556], ["O", 0.2448, 0.0138, 0.8562], ["Hf", 0.8103, 0.9816, 0.9325], ["Hf", 0.5172, 0.6736, 0.9375], ["O", 0.6097, 0.6608, 0.7373], ["O", 0.3441, 0.199, 0.908], ["O", 0.3814, 0.2912, 0.7593], ["O", 0.3432, 0.5734, 0.9119], ["O", 0.2086, 0.3968, 0.8641], ["O", 0.4979, 0.0228, 0.9599], ["O", 0.6634, 0.3839, 0.6481], ["Sc", 0.8292, 0.9996, 0.6651], ["O", 0.1344, 0.3356, 0.6524], ["Hf", 0.5311, 0.7904, 0.823], ["O", 0.0662, 0.7887, 0.8916], ["O", 0.9977, 0.5494, 0.8265], ["O", 0.8568, 0.8563, 0.6961], ["O", 0.5278, 0.655, 0.856], ["Sc", 0.4698, 0.8202, 0.7247], ["O", 0.2215, 0.9734, 0.7494], ["O", 0.4267, 0.8308, 0.86], ["Sc", 0.7078, 0.7066, 0.8783], ["Hf", 0.971, 0.5895, 0.8717], ["O", 0.8592, 0.6792, 0.6546], ["O", 0.9932, 0.511, 0.6543], ["O", 0.6063, 0.5866, 0.91], ["O", 0.8578, 0.8474, 0.9101], ["O", 0.8186, 0.6639, 0.961], ["Hf", 0.6068, 0.9941, 0.8796], ["O", 0.673, 0.8416, 0.9616], ["O", 0.2942, 0.6298, 0.6501], ["Sc", 0.2714, 0.8773, 0.8774], ["O", 0.6706, 0.9081, 0.7093], ["O", 0.9579, 0.1339, 0.6934], ["O", 0.537, 0.9524, 0.8016], ["O", 0.0206, 0.5621, 0.7626], ["Sc", 0.6605, 0.2089, 0.7252], ["O", 0.0946, 0.154, 0.8939], ["O", 0.9951, 0.4692, 0.9602], ["Hf", 0.2343, 0.1495, 0.7316], ["O", 0.6798, 0.3824, 0.8186], ["O", 0.8948, 0.6817, 0.7882], ["O", 0.6975, 0.9438, 0.8459], ["Hf", 0.2709, 0.1897, 0.8679], ["O", 0.9765, 0.2225, 0.8329], ["O", 0.1794, 0.8377, 0.6515], ["O", 0.307, 0.5993, 0.8213], ["O", 0.985, 0.9878, 0.6464], ["Sc", 0.0228, 0.8731, 0.674], ["Hf", 0.6664, 0.3384, 0.8629], ["Hf", 0.6448, 0.7185, 0.6921], ["O", 0.1882, 0.3337, 0.9599], ["O", 0.8236, 0.6097, 0.7331], ["Hf", 0.9514, 0.3088, 0.6823], ["O", 0.3333, 0.1628, 0.961], ["O", 0.5921, 0.5071, 0.782], ["O", 0.8012, 0.1189, 0.9014], ["Hf", 0.3578, 0.0056, 0.6769], ["O", 0.6557, 0.3449, 0.7498], ["O", 0.6184, 0.8479, 0.9079], ["Sc", 0.7498, 0.1015, 0.813], ["O", 0.4431, 0.4678, 0.6492], ["O", 0.4375, 0.1332, 0.7963], ["O", 0.9236, 0.8712, 0.7519], ["O", 0.1882, 0.8031, 0.7884], ["O", 0.1781, 0.6522, 0.8748], ["O", 0.6448, 0.3009, 0.9082], ["Hf", 0.2985, 0.4685, 0.6779], ["Hf", 0.0293, 0.7605, 0.752], ["O", 0.8601, 0.23, 0.7266], ["Sc", 0.9898, 0.2482, 0.8784], ["Hf", 0.1692, 0.3609, 0.8214], ["Hf", 0.8339, 0.5524, 0.6904], ["O", 0.662, 0.8074, 0.6516], ["O", 0.886, 0.5564, 0.9184], ["Hf", 0.7451, 0.7141, 0.7711], ["O", 0.4903, 0.9998, 0.6502], ["O", 0.4387, 0.6507, 0.6977], ["Hf", 0.1977, 0.6282, 0.7867], ["O", 0.8291, 0.1744, 0.6499], ["O", 0.8364, 0.0656, 0.775], ["Sc", 0.6784, 0.4968, 0.9378], ["O", 0.6733, 0.7859, 0.7998], ["O", 0.0375, 0.3723, 0.9134], ["O", 0.5257, 0.5199, 0.9613], ["O", 0.3535, 0.1596, 0.6481], ["Hf", 0.1692, 0.6645, 0.6769], ["O", 0.3254, 0.8308, 0.699], ["O", 0.6556, 0.1572, 0.8515], ["Hf", 0.8567, 0.483, 0.7954], ["Hf", 0.4934, 0.3309, 0.6698], ["Sc", 0.8747, 0.003, 0.7296], ["Hf", 0.9616, 0.2592, 0.7628], ["Hf", 0.3842, 0.9629, 0.7753], ["O", 0.3615, 0.7413, 0.7621], ["Hf", 0.9755, 0.7701, 0.9311], ["O", 0.4904, 0.1877, 0.6993], ["O", 0.3538, 0.6576, 0.9625], ["O", 0.1431, 0.4155, 0.7811], ["Sc", 0.1791, 0.494, 0.9424], ["O", 0.7784, 0.5721, 0.8643], ["O", 0.8295, 0.1655, 0.9561], ["Hf", 0.5542, 0.444, 0.7395], ["O", 0.5146, 0.0149, 0.7407], ["O", 0.8372, 0.291, 0.7901], ["O", 0.1321, 0.8278, 0.9578], ["O", 0.137, 0.4836, 0.6985], ["Hf", 0.3306, 0.6064, 0.8703], ["O", 0.8018, 0.3616, 0.6942], ["O", 0.4745, 0.3101, 0.8531], ["O", 0.4468, 0.01, 0.9007], ["Hf", 0.8528, 0.3403, 0.9282], ["O", 0.3527, 0.3437, 0.7034], ["O", 0.6636, 0.3253, 0.9598], ["Sc", 0.1846, 0.1771, 0.9363]]}, "structure_after_r2scan": {"lattice_angstrom": [[9.567, 5.524, 0.0], [-9.567, 5.524, 0.0], [0.0, 0.0, 45.938]], "sites_fractional": [["Ga", 0.9953, 0.4991, 0.6123], ["Ga", 0.1669, 0.8325, 0.6105], ["Ga", 0.001, 0.9972, 0.6072], ["Ga", 0.1586, 0.3304, 0.6123], ["Ga", 0.3268, 0.6612, 0.6109], ["Ga", 0.3306, 0.1616, 0.6089], ["Ga", 0.4907, 0.4954, 0.6092], ["Ga", 0.6576, 0.823, 0.6118], ["Ga", 0.4984, 0.9987, 0.6119], ["Ga", 0.6661, 0.337, 0.6098], ["Ga", 0.8333, 0.6657, 0.6116], ["Ga", 0.829, 0.1687, 0.6096], ["N", 0.1621, 0.6641, 0.5973], ["N", 0.3317, 0.9962, 0.5961], ["N", 0.1664, 0.1689, 0.5967], ["N", 0.3253, 0.4957, 0.5963], ["N", 0.4956, 0.8291, 0.5979], ["N", 0.4963, 0.3315, 0.5961], ["N", 0.6631, 0.661, 0.5976], ["N", 0.8268, 0.9958, 0.5978], ["N", 0.6622, 0.1672, 0.597], ["N", 0.8334, 0.5008, 0.5964], ["N", 1.0, 0.8294, 0.5958], ["N", 0.9965, 0.3344, 0.5969], ["Ga", 0.1657, 0.6661, 0.5547], ["Ga", 0.3331, 0.999, 0.5541], ["Ga", 0.1675, 0.1684, 0.5541], ["Ga", 0.3318, 0.4994, 0.5542], ["Ga", 0.4993, 0.8328, 0.5549], ["Ga", 0.4999, 0.3333, 0.5539], ["Ga", 0.6669, 0.6661, 0.5546], ["Ga", 0.8316, 0.9993, 0.5545], ["Ga", 0.6656, 0.1667, 0.5544], ["Ga", 0.8342, 0.5006, 0.5544], ["Ga", 0.0002, 0.8318, 0.5538], ["Ga", 0.0002, 0.3345, 0.5545], ["N", 0.0, 0.5, 0.5403], ["N", 0.1667, 0.8333, 0.5403], ["N", 0.0, 0.0, 0.5403], ["N", 0.1667, 0.3333, 0.5403], ["N", 0.3333, 0.6667, 0.5403], ["N", 0.3333, 0.1667, 0.5403], ["N", 0.5, 0.5, 0.5403], ["N", 0.6667, 0.8333, 0.5403], ["N", 0.5, 0.0, 0.5403], ["N", 0.6667, 0.3333, 0.5403], ["N", 0.8333, 0.6667, 0.5403], ["N", 0.8333, 0.1667, 0.5403], ["Ga", 0.0, 0.5, 0.4977], ["Ga", 0.1667, 0.8333, 0.4977], ["Ga", 0.0, 0.0, 0.4977], ["Ga", 0.1667, 0.3333, 0.4977], ["Ga", 0.3333, 0.6667, 0.4977], ["Ga", 0.3333, 0.1667, 0.4977], ["Ga", 0.5, 0.5, 0.4977], ["Ga", 0.6667, 0.8333, 0.4977], ["Ga", 0.5, 0.0, 0.4977], ["Ga", 0.6667, 0.3333, 0.4977], ["Ga", 0.8333, 0.6667, 0.4977], ["Ga", 0.8333, 0.1667, 0.4977], ["N", 0.1667, 0.6667, 0.4838], ["N", 0.3333, 1.0, 0.4838], ["N", 0.1667, 0.1667, 0.4838], ["N", 0.3333, 0.5, 0.4838], ["N", 0.5, 0.8333, 0.4838], ["N", 0.5, 0.3333, 0.4838], ["N", 0.6667, 0.6667, 0.4838], ["N", 0.8333, 1.0, 0.4838], ["N", 0.6667, 0.1667, 0.4838], ["N", 0.8333, 0.5, 0.4838], ["N", 0.0, 0.8333, 0.4838], ["N", 1.0, 0.3333, 0.4838], ["Ga", 0.1667, 0.6667, 0.4412], ["Ga", 0.3333, 1.0, 0.4412], ["Ga", 0.1667, 0.1667, 0.4412], ["Ga", 0.3333, 0.5, 0.4412], ["Ga", 0.5, 0.8333, 0.4412], ["Ga", 0.5, 0.3333, 0.4412], ["Ga", 0.6667, 0.6667, 0.4412], ["Ga", 0.8333, 1.0, 0.4412], ["Ga", 0.6667, 0.1667, 0.4412], ["Ga", 0.8333, 0.5, 0.4412], ["Ga", 0.0, 0.8333, 0.4412], ["Ga", 1.0, 0.3333, 0.4412], ["N", 0.0, 0.5, 0.4272], ["N", 0.1667, 0.8333, 0.4272], ["N", 0.0, 0.0, 0.4272], ["N", 0.1667, 0.3333, 0.4272], ["N", 0.3333, 0.6667, 0.4272], ["N", 0.3333, 0.1667, 0.4272], ["N", 0.5, 0.5, 0.4272], ["N", 0.6667, 0.8333, 0.4272], ["N", 0.5, 0.0, 0.4272], ["N", 0.6667, 0.3333, 0.4272], ["N", 0.8333, 0.6667, 0.4272], ["N", 0.8333, 0.1667, 0.4272], ["Ga", 0.0, 0.5, 0.3846], ["Ga", 0.1667, 0.8333, 0.3846], ["Ga", 0.0, 0.0, 0.3846], ["Ga", 0.1667, 0.3333, 0.3846], ["Ga", 0.3333, 0.6667, 0.3846], ["Ga", 0.3333, 0.1667, 0.3846], ["Ga", 0.5, 0.5, 0.3846], ["Ga", 0.6667, 0.8333, 0.3846], ["Ga", 0.5, 0.0, 0.3846], ["Ga", 0.6667, 0.3333, 0.3846], ["Ga", 0.8333, 0.6667, 0.3846], ["Ga", 0.8333, 0.1667, 0.3846], ["N", 0.1667, 0.6667, 0.3707], ["N", 0.3333, 1.0, 0.3707], ["N", 0.1667, 0.1667, 0.3707], ["N", 0.3333, 0.5, 0.3707], ["N", 0.5, 0.8333, 0.3707], ["N", 0.5, 0.3333, 0.3707], ["N", 0.6667, 0.6667, 0.3707], ["N", 0.8333, 1.0, 0.3707], ["N", 0.6667, 0.1667, 0.3707], ["N", 0.8333, 0.5, 0.3707], ["N", 0.0, 0.8333, 0.3707], ["N", 1.0, 0.3333, 0.3707], ["H", 0.3333, 1.0, 0.3485], ["H", 0.1667, 0.1667, 0.3485], ["H", 0.3333, 0.5, 0.3485], ["H", 0.5, 0.8333, 0.3485], ["H", 0.6667, 0.6667, 0.3485], ["H", 0.6667, 0.1667, 0.3485], ["H", 0.8333, 0.5, 0.3485], ["H", 0.0, 0.8333, 0.3485], ["H", 1.0, 0.3333, 0.3485], ["Ga", 0.0026, 0.4994, 0.9998], ["Ga", 0.1675, 0.8359, 0.9974], ["Ga", 0.0034, 0.004, 0.9979], ["Ga", 0.1729, 0.3344, 0.0005], ["Ga", 0.3409, 0.6711, 0.0013], ["Ga", 0.337, 0.1656, 0.0009], ["Ga", 0.504, 0.5016, 0.0009], ["Ga", 0.6721, 0.8375, 0.0023], ["Ga", 0.5026, 0.0029, 0.9994], ["Ga", 0.669, 0.3323, 0.0008], ["Ga", 0.8348, 0.6697, 0.001], ["Ga", 0.8364, 0.1702, 0.9974], ["N", 0.1697, 0.6694, 0.0126], ["N", 0.3331, 0.9973, 0.0139], ["N", 0.1692, 0.1664, 0.0136], ["N", 0.3374, 0.5014, 0.0147], ["N", 0.5051, 0.8385, 0.0144], ["N", 0.5031, 0.3342, 0.0143], ["N", 0.6693, 0.6694, 0.0152], ["N", 0.8396, 0.0062, 0.0132], ["N", 0.6717, 0.1681, 0.014], ["N", 0.8368, 0.5017, 0.0136], ["N", 0.0023, 0.8379, 0.0131], ["N", 0.0038, 0.3328, 0.0135], ["Ga", 0.1668, 0.6675, 0.0557], ["Ga", 0.333, 0.9988, 0.0561], ["Ga", 0.1665, 0.1662, 0.0562], ["Ga", 0.3337, 0.4999, 0.0568], ["Ga", 0.5006, 0.8346, 0.0567], ["Ga", 0.5004, 0.3334, 0.0566], ["Ga", 0.667, 0.6669, 0.0571], ["Ga", 0.8352, 0.0021, 0.056], ["Ga", 0.6676, 0.1665, 0.0562], ["Ga", 0.8338, 0.5001, 0.0563], ["Ga", 0.0009, 0.8348, 0.0558], ["Ga", 0.9999, 0.3326, 0.056], ["N", 0.0, 0.5, 0.0705], ["N", 0.1667, 0.8333, 0.0705], ["N", 0.0, 0.0, 0.0705], ["N", 0.1667, 0.3333, 0.0705], ["N", 0.3333, 0.6667, 0.0705], ["N", 0.3333, 0.1667, 0.0705], ["N", 0.5, 0.5, 0.0705], ["N", 0.6667, 0.8333, 0.0705], ["N", 0.5, 0.0, 0.0705], ["N", 0.6667, 0.3333, 0.0705], ["N", 0.8333, 0.6667, 0.0705], ["N", 0.8333, 0.1667, 0.0705], ["Ga", 0.0, 0.5, 0.1131], ["Ga", 0.1667, 0.8333, 0.1131], ["Ga", 0.0, 0.0, 0.1131], ["Ga", 0.1667, 0.3333, 0.1131], ["Ga", 0.3333, 0.6667, 0.1131], ["Ga", 0.3333, 0.1667, 0.1131], ["Ga", 0.5, 0.5, 0.1131], ["Ga", 0.6667, 0.8333, 0.1131], ["Ga", 0.5, 0.0, 0.1131], ["Ga", 0.6667, 0.3333, 0.1131], ["Ga", 0.8333, 0.6667, 0.1131], ["Ga", 0.8333, 0.1667, 0.1131], ["N", 0.1667, 0.6667, 0.127], ["N", 0.3333, 1.0, 0.127], ["N", 0.1667, 0.1667, 0.127], ["N", 0.3333, 0.5, 0.127], ["N", 0.5, 0.8333, 0.127], ["N", 0.5, 0.3333, 0.127], ["N", 0.6667, 0.6667, 0.127], ["N", 0.8333, 1.0, 0.127], ["N", 0.6667, 0.1667, 0.127], ["N", 0.8333, 0.5, 0.127], ["N", 0.0, 0.8333, 0.127], ["N", 1.0, 0.3333, 0.127], ["Ga", 0.1667, 0.6667, 0.1696], ["Ga", 0.3333, 1.0, 0.1696], ["Ga", 0.1667, 0.1667, 0.1696], ["Ga", 0.3333, 0.5, 0.1696], ["Ga", 0.5, 0.8333, 0.1696], ["Ga", 0.5, 0.3333, 0.1696], ["Ga", 0.6667, 0.6667, 0.1696], ["Ga", 0.8333, 1.0, 0.1696], ["Ga", 0.6667, 0.1667, 0.1696], ["Ga", 0.8333, 0.5, 0.1696], ["Ga", 0.0, 0.8333, 0.1696], ["Ga", 1.0, 0.3333, 0.1696], ["N", 0.0, 0.5, 0.1835], ["N", 0.1667, 0.8333, 0.1835], ["N", 0.0, 0.0, 0.1835], ["N", 0.1667, 0.3333, 0.1835], ["N", 0.3333, 0.6667, 0.1835], ["N", 0.3333, 0.1667, 0.1835], ["N", 0.5, 0.5, 0.1835], ["N", 0.6667, 0.8333, 0.1835], ["N", 0.5, 0.0, 0.1835], ["N", 0.6667, 0.3333, 0.1835], ["N", 0.8333, 0.6667, 0.1835], ["N", 0.8333, 0.1667, 0.1835], ["Ga", 0.0, 0.5, 0.2261], ["Ga", 0.1667, 0.8333, 0.2261], ["Ga", 0.0, 0.0, 0.2261], ["Ga", 0.1667, 0.3333, 0.2261], ["Ga", 0.3333, 0.6667, 0.2261], ["Ga", 0.3333, 0.1667, 0.2261], ["Ga", 0.5, 0.5, 0.2261], ["Ga", 0.6667, 0.8333, 0.2261], ["Ga", 0.5, 0.0, 0.2261], ["Ga", 0.6667, 0.3333, 0.2261], ["Ga", 0.8333, 0.6667, 0.2261], ["Ga", 0.8333, 0.1667, 0.2261], ["N", 0.1667, 0.6667, 0.2401], ["N", 0.3333, 1.0, 0.2401], ["N", 0.1667, 0.1667, 0.2401], ["N", 0.3333, 0.5, 0.2401], ["N", 0.5, 0.8333, 0.2401], ["N", 0.5, 0.3333, 0.2401], ["N", 0.6667, 0.6667, 0.2401], ["N", 0.8333, 1.0, 0.2401], ["N", 0.6667, 0.1667, 0.2401], ["N", 0.8333, 0.5, 0.2401], ["N", 0.0, 0.8333, 0.2401], ["N", 1.0, 0.3333, 0.2401], ["H", 0.3333, 1.0, 0.2623], ["H", 0.1667, 0.1667, 0.2623], ["H", 0.3333, 0.5, 0.2623], ["H", 0.5, 0.8333, 0.2623], ["H", 0.6667, 0.6667, 0.2623], ["H", 0.6667, 0.1667, 0.2623], ["H", 0.8333, 0.5, 0.2623], ["H", 0.0, 0.8333, 0.2623], ["H", 1.0, 0.3333, 0.2623], ["Hf", 0.4898, 0.1563, 0.9344], ["Hf", 0.4849, 0.3174, 0.8065], ["O", 0.0138, 0.6864, 0.6983], ["O", 0.6381, 0.5151, 0.6937], ["O", 0.8932, 0.3906, 0.8774], ["O", 0.0854, 0.1699, 0.7444], ["O", 0.2855, 0.2696, 0.8217], ["O", 0.1917, 0.0187, 0.6967], ["O", 0.005, 0.0234, 0.956], ["O", 0.2616, 0.0143, 0.8567], ["Hf", 0.8192, 0.9864, 0.9327], ["Hf", 0.5296, 0.6763, 0.9373], ["O", 0.6026, 0.6451, 0.7373], ["O", 0.3548, 0.1979, 0.9081], ["O", 0.394, 0.2937, 0.7595], ["O", 0.3596, 0.565, 0.9118], ["O", 0.2104, 0.4074, 0.8643], ["O", 0.5022, 0.0253, 0.9605], ["O", 0.6692, 0.386, 0.6487], ["Sc", 0.8434, 0.9955, 0.6628], ["O", 0.1357, 0.3329, 0.6524], ["Hf", 0.5358, 0.7956, 0.8226], ["O", 0.0769, 0.794, 0.8913], ["O", 0.0542, 0.5795, 0.8293], ["O", 0.8548, 0.8546, 0.6956], ["O", 0.5443, 0.6672, 0.8566], ["Sc", 0.4605, 0.8083, 0.7287], ["O", 0.231, 0.9829, 0.7528], ["O", 0.4342, 0.836, 0.8598], ["Sc", 0.7252, 0.7146, 0.8777], ["Hf", 0.9955, 0.5985, 0.8704], ["O", 0.8612, 0.679, 0.6512], ["O", 0.9851, 0.5031, 0.6538], ["O", 0.6248, 0.5957, 0.9099], ["O", 0.8706, 0.8541, 0.9102], ["O", 0.8267, 0.6681, 0.9609], ["Hf", 0.6201, 0.9989, 0.8793], ["O", 0.6832, 0.8448, 0.9618], ["O", 0.2904, 0.6259, 0.6503], ["Sc", 0.2863, 0.8808, 0.8798], ["O", 0.6659, 0.8961, 0.7148], ["O", 0.9611, 0.1266, 0.6928], ["O", 0.5544, 0.9673, 0.8024], ["O", 0.0292, 0.5862, 0.7638], ["Sc", 0.6623, 0.1925, 0.7247], ["O", 0.1113, 0.1611, 0.8928], ["O", 0.008, 0.4738, 0.96], ["Hf", 0.2449, 0.1535, 0.7324], ["O", 0.6945, 0.385, 0.8174], ["O", 0.8936, 0.6845, 0.7919], ["O", 0.708, 0.9479, 0.8449], ["Hf", 0.285, 0.1882, 0.8678], ["O", 0.9863, 0.2291, 0.8323], ["O", 0.1829, 0.8353, 0.6521], ["O", 0.3229, 0.6029, 0.8225], ["O", 0.0001, 0.9833, 0.6464], ["Sc", 0.0228, 0.8623, 0.676], ["Hf", 0.6884, 0.352, 0.8618], ["Hf", 0.6429, 0.7192, 0.6934], ["O", 0.1992, 0.3403, 0.96], ["O", 0.7966, 0.5703, 0.7405], ["Hf", 0.9533, 0.3, 0.6826], ["O", 0.3399, 0.1655, 0.9609], ["O", 0.6151, 0.5002, 0.7817], ["O", 0.8122, 0.1215, 0.9011], ["Hf", 0.3585, 0.001, 0.6785], ["O", 0.6539, 0.3184, 0.7521], ["O", 0.6291, 0.8529, 0.9079], ["Sc", 0.7626, 0.115, 0.8147], ["O", 0.4458, 0.4684, 0.6493], ["O", 0.4422, 0.1333, 0.7994], ["O", 0.9261, 0.8697, 0.752], ["O", 0.1956, 0.82, 0.7939], ["O", 0.1971, 0.6568, 0.8833], ["O", 0.659, 0.3074, 0.9077], ["Hf", 0.3001, 0.4688, 0.678], ["Hf", 0.0506, 0.7853, 0.7619], ["O", 0.8652, 0.2202, 0.7271], ["Sc", 0.0001, 0.2523, 0.878], ["Hf", 0.1816, 0.3682, 0.8219], ["Hf", 0.8281, 0.5298, 0.6818], ["O", 0.6632, 0.8093, 0.6524], ["O", 0.896, 0.5582, 0.9194], ["Hf", 0.7474, 0.7118, 0.7703], ["O", 0.4915, 0.9986, 0.6512], ["O", 0.4354, 0.6493, 0.6984], ["Hf", 0.1809, 0.6274, 0.7943], ["O", 0.8336, 0.169, 0.6498], ["O", 0.8494, 0.0721, 0.7769], ["Sc", 0.689, 0.4996, 0.9372], ["O", 0.6604, 0.7744, 0.797], ["O", 0.0452, 0.3658, 0.9144], ["O", 0.5353, 0.5227, 0.9613], ["O", 0.3548, 0.1568, 0.6488], ["Hf", 0.167, 0.6609, 0.6781], ["O", 0.3179, 0.8233, 0.7009], ["O", 0.6767, 0.1666, 0.852], ["Hf", 0.8127, 0.4684, 0.7798], ["Hf", 0.4909, 0.3281, 0.67], ["Sc", 0.878, 0.0056, 0.7298], ["Hf", 0.9719, 0.2614, 0.7638], ["Hf", 0.394, 0.9644, 0.7778], ["O", 0.3599, 0.752, 0.7675], ["Hf", 0.9834, 0.7695, 0.9305], ["O", 0.4924, 0.1891, 0.7001], ["O", 0.3644, 0.6629, 0.9618], ["O", 0.1467, 0.4255, 0.7825], ["Sc", 0.1919, 0.4998, 0.9408], ["O", 0.7982, 0.5781, 0.8644], ["O", 0.8336, 0.1682, 0.9564], ["Hf", 0.5685, 0.442, 0.7382], ["O", 0.5098, 0.0078, 0.7408], ["O", 0.8507, 0.3083, 0.7879], ["O", 0.1383, 0.832, 0.9578], ["O", 0.1358, 0.478, 0.6984], ["Hf", 0.3444, 0.6119, 0.8711], ["O", 0.7978, 0.3447, 0.694], ["O", 0.4908, 0.3135, 0.8536], ["O", 0.4647, 0.0154, 0.9015], ["Hf", 0.8652, 0.3469, 0.9278], ["O", 0.3579, 0.344, 0.7029], ["O", 0.6673, 0.3277, 0.96], ["Sc", 0.1949, 0.1836, 0.9358]]}, "definitions": "The barrier for holes is the channel's valence edge less the insulator's, and that for electrons is the insulator's conduction edge less the channel's. By our own rule, the glass's valence edge passes over one filled level for every 20 anions, which in oxides usually puts it 0.2 to 0.7 eV under the highest, and with nitrogen can put it further. Its conduction edge passes over up to as many empty levels that are spread over fewer than ten atoms.", "run_times": ["r²SCAN and HSE06 on the channel's crystal (4 atoms): 11 s on 16 vCPUs (Intel Xeon).", "melt, quench and vibrations of the glass with PET-MAD, 6 runs (97 atoms): 1,925 to 2,149 s each on 4 vCPUs (AMD EPYC).", "r²SCAN relaxation of the glass in the DFT code, 6 runs (97 atoms): 108 to 354 s each on 16 vCPUs (AMD EPYC, Intel Xeon).", "levels of the glass in the DFT code, once with HSE06 and twice with dielectric-dependent PBE0, 6 runs (97 atoms): 325 to 1,279 s each on 16 vCPUs (AMD EPYC, Intel Xeon).", "melt and quench of the insulator on the channel with PET-MAD, 10 runs (291 atoms): 1,119 to 1,877 s each on 16 vCPUs (AMD EPYC).", "r²SCAN relaxation of the stack in the DFT code, 10 runs (381 atoms): 433 to 1,023 s each on 16 vCPUs (AMD EPYC, Intel Xeon)."]}